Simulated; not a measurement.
{"formula": "Co3(C4O4)2(OH)2", "space_group": "C2/m", "property": "band gap", "method": {"name": "HSE06, without phonons or spin–orbit coupling", "program": "dft", "known_error": "In our tests on 44 magnetic insulators of 3d metals, HSE06 missed the measured gap, mostly an edge of absorption, by 0.7 eV on average, and was usually too wide."}, "notes": ["Excitations within a partly filled d shell can absorb light far below this gap.", "The remaining notes are on the crystal's structure and ground state.", "r²SCAN can choose the wrong magnetic order, or give one to a crystal that really has none."], "caution": "The crystal's structure or ground state is in some doubt; see the notes after the results.", "structure": {"cell": {"a": 9.583, "b": 12.597, "c": 5.425, "beta": 90.31}, "sites": [["Co", "2a", 0, 0, 0], ["Co", "4h", 0, 0.1232, 0.5], ["H", "4i", 0.2022, 0, 0.3413], ["C", "8j", 0.1914, 0.2428, 0.1611], ["C", "8j", 0.195, 0.1884, 0.9217], ["O", "4i", 0.1022, 0, 0.3265], ["O", "8j", 0.1212, 0.2375, 0.3527], ["O", "8j", 0.1284, 0.1127, 0.8239]], "relaxed_in": "r²SCAN", "starting_structure": "a measured one from the Crystallography Open Database"}, "values": {"band_gap_eV": 3.26, "gap_type": "direct", "valence_top_at": "Γ", "conduction_bottom_at": "Γ", "least_direct_gap_eV": 3.26}, "ground_state": {"method": "r²SCAN", "program": "dft", "energy_above_hull_meV_per_atom": 296, "band_gap_eV": 1.07, "magnetic_order": "ferromagnetic", "kind_of_order_is_decided_in_this_method": false}, "notes_on_the_results": {"notes": ["Both edges belong to the minority spin.", "The remaining notes are on the crystal's structure and ground state.", "The magnetic order is undecided, since the lowest states are too close to rank with confidence.", "The gap depends on the order: in r²SCAN and on the same k-points, another state, with opposed spins and no net moment, has a gap that is 0.11 eV wider."]}, "run_times": {"this_property": ["HSE06 single point with band energies (23 atoms, 24 k-points, bands at 3 k-points, spin-polarised): 68 s on 16 vCPUs (AMD EPYC)."]}}